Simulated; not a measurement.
{"formula": "Ca2RuAgN", "space_group": "P4/mmm", "property": "orbital make-up of the electronic states", "method": {"name": "r²SCAN, with Löwdin's projections of the states", "program": "our DFT code", "known_error": "In our tests on 61 crystals, our DFT code and VASP agreed within 0.05 eV on a centre and 1 point on a share nine times in ten, but another choice of orbitals often changes a share by 10 to 60% of itself, and typically moves a centre by 0.1 eV, or by 0.3 for an early metal's d and 0.7 for a metal's p."}, "notes": ["Our DFT code projects the states on free atoms' orbitals, made orthogonal by Löwdin's method, and our own script averages over energy, so counts and shares are approximate.", "A shell's centre is the mean energy of the middle 80% of its filled states, over all its element's atoms, and its marks are the means around their 10% and 90% points. Its count includes its share of the bonds, so a formally empty shell has one too.", "What a shell has below the lowest energy that is counted, as in the 2s bands of N, O and F, is left out, so its count can be short.", "Energies are from the Fermi level, and states are counted down to −12 eV. A shell may have gaps between its marks, so its centre is a mean and needn't be a level. Weight in a distant band can pull a mark far out, and the centre too.", "Densities of states are of both spins, and are converged to about 5%, except beside narrow peaks and in dips. Those at the Fermi level are averaged over about 0.1 eV, so beside a steep edge they take in its tail.", "The rest of the states lies in shells that aren't named, such as most elements' outer s, or in no orbital, as between the atoms. Most metals' empty p shells aren't projected on, so their neighbours' counts and shares take in part of that weight.", "The empty d shell of Ca is projected on for the shares, and not for the counts.", "The d shell of Ca is wide enough to take in part of the neighbours' states, so its weight at the Fermi level can be too high."], "values": {"filled_shells": {"Ru 4d": {"electrons_per_atom": 7.2, "centre_eV": -2.01, "lower_mark_eV": -5.4, "upper_mark_eV": -0.7}, "Ag 4d": {"electrons_per_atom": 9.9, "centre_eV": -4.88, "lower_mark_eV": -5.1, "upper_mark_eV": -4.7}, "N 2p": {"electrons_per_atom": 4.3, "centre_eV": -4.55, "lower_mark_eV": -6.4, "upper_mark_eV": -2.2}}, "states_at_the_fermi_level_per_eV_per_atom": 0.39, "mean_states_per_eV_per_atom_in_ranges_from_the_fermi_level": {"−1.5 to 0 eV": 0.76, "−0.3 to 0 eV": 0.39, "0 to 0.3 eV": 0.44, "0 to 1.5 eV": 0.36}, "shares_at_the_fermi_level_percent": {"Ru 4d": 34, "Ca 3d": 30, "N 2p": 9, "Ag 4d": 1, "the rest": 25}, "states_at_the_fermi_level_per_eV_per_atom_of_its_element": {"Ca 3d": 0.29, "Ru 4d": 0.65, "Ag 4d": 0.029, "N 2p": 0.18}}, "structure": {"cell": {"a": 5.042, "c": 3.77}, "sites": [["Ca", "2e", 0, 0.5, 0.5], ["Ru", "1a", 0, 0, 0], ["Ag", "1c", 0.5, 0.5, 0], ["N", "1b", 0, 0, 0.5]], "relaxed_in": "r²SCAN", "starting_structure": "a calculated one from the Alexandria database"}, "ground_state": {"method": "r²SCAN", "program": "our DFT code", "energy_above_hull_meV_per_atom": 65, "magnetic_order": "none"}, "notes_on_the_results": {"notes": ["Within 1.5 eV of the Fermi level the density of states, per eV and atom and averaged over about 0.1 eV, is highest (1.84) at −1.35 eV. It stays above half of that from −1.68 to −1.12 eV, which reaches beyond those 1.5 eV. Within 1.5 eV of the Fermi level it is lowest (0.23) at +1.15 eV."]}, "run_times": {"this_property": ["Our DFT code, r²SCAN single point with density of states, 2 runs (5 atoms, 490 k-points, 2,873-point k-mesh for the density of states): 23 to 25 s each on 4 vCPUs (AMD EPYC).", "Of these, the runs added for the analysis of the shells (methods run: r²SCAN) used 92 vCPU-seconds.", "Of these, the runs added for the analysis of the Fermi level (methods run: r²SCAN) used 1.7 vCPU-minutes.", "A calculation may also rest on runs that weren't added for it."]}}